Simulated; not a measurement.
{"formula": "Ni8Ir2Ga", "space_group": "C2/m", "property": "electric field gradients and quadrupole couplings", "method": {"name": "r²SCAN", "program": "our DFT code", "known_error": "These runs use our DFT code's usual PAW data, as the ground state did."}, "notes": ["The gradients are for atoms at rest. Vzz is the tensor's principal value of largest size. A coupling is the size of eQVzz/h, for the isotope's tabulated quadrupole moment Q (Stone, IAEA, INDC(NDS)-0833, 2021). A site's number counts its element's sites in the structure's order.", "Spin–orbit coupling is left out, which can move the gradients at and beside Ir. In our tests it moved some heavy elements' by next to nothing, and Bi's in Bi₂Se₃ by over half.", "The gradients are those of the magnetic state, whose order, uneven filling of the orbitals or slight distortion can give a site a gradient or an asymmetry that the structure's symmetry forbids. Where it makes a site's atoms differ, the largest is given. An NQR line leaves out the hyperfine field of that order, which would split it.", "The remaining notes are on the crystal's structure and ground state.", "r²SCAN can give a metal moments that are too large, or that the real one lacks, and can choose the wrong order."], "caution": "Some of these results are doubtful; see the notes after them.", "values": {"sites": {"Ni1": {"Vzz_1e21_V_per_m2": -2.87, "asymmetry": 0.08, "isotope": "61Ni", "quadrupole_coupling_size_MHz": 11.2, "highest_NQR_line_MHz": 5.63}, "Ni2": {"Vzz_1e21_V_per_m2": 1.38, "asymmetry": 0.75, "isotope": "61Ni", "quadrupole_coupling_size_MHz": 5.4, "highest_NQR_line_MHz": 2.94}, "Ni3": {"Vzz_1e21_V_per_m2": -1.24, "asymmetry": 0.5, "isotope": "61Ni", "quadrupole_coupling_size_MHz": 4.88, "highest_NQR_line_MHz": 2.54}, "Ni4": {"Vzz_1e21_V_per_m2": -0.58, "asymmetry": 0.46, "isotope": "61Ni", "quadrupole_coupling_size_MHz": 2.25, "highest_NQR_line_MHz": 1.16}, "Ir": {"Vzz_1e21_V_per_m2": 3.15, "asymmetry": 0.64, "Vzz_axis": "along b", "isotope": "191Ir", "quadrupole_coupling_size_MHz": 62.1, "highest_NQR_line_MHz": 33.1}, "Ga": {"Vzz_1e21_V_per_m2": -0.8, "asymmetry": 0.95, "isotope": "69Ga", "quadrupole_coupling_size_MHz": 3.29, "highest_NQR_line_MHz": 1.88}}}, "structure": {"cell": {"a": 12.898, "b": 3.587, "c": 5.681, "beta": 105.6}, "sites": [["Ni", "4i", 0.0877, 0, 0.4525], ["Ni", "4i", 0.181, 0, 0.915], ["Ni", "4i", 0.3665, 0, 0.8205], ["Ni", "4i", 0.4544, 0, 0.275], ["Ir", "4i", 0.2755, 0, 0.3591], ["Ga", "2a", 0, 0, 0]], "relaxed_in": "r²SCAN", "starting_structure": "a calculated one from the Alexandria database"}, "ground_state": {"method": "r²SCAN", "program": "our DFT code", "energy_above_hull_meV_per_atom": 26, "magnetic_order": "ferromagnetic"}, "notes_on_the_results": {"notes": ["By Löwdin's projections in our DFT code, Ir's d orbitals hold 8.02 electrons, and dxy + dx²−y² − (dxz + dyz)/2 − dz² is +0.04, with z along the axis of Vzz. These counts move charge from anions to cations, so they compare only between sites with like neighbours, and to about 0.03 electron. A positive imbalance makes Vzz more positive, but uneven p orbitals, which aren't counted, often outweigh it.", "The gradient at Ir is less sure than the known error says.", "The gradient at Ni1, Ni2, Ni3 and Ni4 is less sure than the known error says. In our repeats of gradients over 0.3 × 10²¹ V/m² that passed our other checks, our DFT code's and VASP's sizes differed by over a quarter at 17 of 48 sites of Ni, against 4% of the sites of most other elements.", "At Ni1, Ni2, Ni3, Ni4 and Ga, a coarser mesh of k-points may change the gradient by up to a quarter, or by 0.04 × 10²¹ V/m² where it is small.", "Where the asymmetry is near 1, Vzz's sign and axis say little."]}, "run_times": {"this_property": ["Our DFT code, r²SCAN single point with electric field gradients (11 atoms, 1,440 k-points, spin-polarised): 2.6 min on 16 vCPUs (Intel Xeon).", "Our DFT code, r²SCAN single point with electric field gradients on a coarser k-mesh as a check (11 atoms, 800 k-points, spin-polarised): 55 s on 16 vCPUs (Intel Xeon).", "Our DFT code, r²SCAN single point (11 atoms, 800 k-points, spin-polarised): 1.7 min on 16 vCPUs (AMD EPYC).", "Together these used 83 vCPU-minutes."]}}